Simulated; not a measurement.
{"formula": "ZnF2", "space_group": "P4_2/mnm", "property": "relaxed structure and ground state", "method": {"name": "SCAN", "program": "VASP 6.6.1", "in_general": "The crystal is relaxed with density functional theory in VASP, a plane-wave PAW code, using SCAN, a meta-GGA functional, with spin. DFT starts from a learned potential's guess (PET-MAD or PET-OMat) where that lies near the starting structure, and from the starting structure too where the guess goes far. A few collinear magnetic orders are tried wherever a moment survives, and the relaxation keeps the starting symmetry unless such an order lowers it. All this is at 0 K, for perfectly ordered crystals, without zero-point energy, spin–orbit coupling, a Hubbard U or long-range dispersion forces. VASP gives the energies, forces and stresses, and our own optimiser moves the atoms and the cell, with the stress corrected for the finite cutoff."}, "values": {"volume_Å3_per_atom": 11.45, "density_g_per_cm3": 5.0, "formation_energy_eV_per_atom": -2.57, "band_gap_eV": 4.17, "least_direct_gap_eV": 4.17, "magnetic_order": "none"}, "structure": {"cell": {"a": 4.697, "c": 3.115}, "sites": [["Zn", "2a", 0, 0, 0], ["F", "4f", 0.3031, 0.3031, 0]], "relaxed_in": "SCAN", "starting_structure": "a measured one from the Crystallography Open Database", "before_relaxation": {"space_group": "P4_2/mnm", "cell": {"a": 4.704, "c": 3.134}, "sites": [["Zn", "2a", 0, 0, 0], ["F", "4f", 0.3035, 0.3035, 0]]}}, "measured": ["Measured at 293 K: a = 4.704 Å and c = 3.134 Å (O'Toole and Streltsov, Acta Crystallographica B, 2001; COD 2103615). The relaxed volume is 0.9% smaller. In the measured cell, the relaxed fractional coordinates put every atom within 0.01 Å of its measured place."], "notes_on_the_results": {"notes": ["Relaxed ZnF₂: space group P4_2/mnm, 6 atoms in the primitive cell, 11.45 Å³ per atom, 5.00 g/cm³", "Neighbours: Zn has 6 F (2 at 2.01 and 4 at 2.03 Å) [ZnF₆ octahedron, angles 80 to 100°]. F has 3 Zn (1 at 2.01 and 2 at 2.03 Å). The shortest Zn–Zn distance is 3.11 Å.", "Formation energy: −2.570 eV per atom, from hcp Zn (space group P6_3/mmc) and F₂ molecules.", "Magnetism: no moments survive from a start with parallel spins.", "Band gap (SCAN): 4.17 eV, direct, at Γ."]}, "run_times": {"this_calculation": ["VASP, SCAN single point, 2 runs (6 atoms): 69 s (300 k-points) and 77 s (72 k-points, spin-polarised, light settings) on 4 vCPUs (Intel Xeon).", "The learned potential PET-OMat, finite-difference Hessian to precondition DFT's relaxation (6 atoms): 12 s on 4 vCPUs (AMD EPYC).", "VASP, SCAN relaxation (6 atoms, 72 k-points, 3 steps): 2.1 min on 4 vCPUs (Intel Xeon).", "VASP, SCAN single point with band energies (6 atoms, 128 k-points, bands at 135 k-points): 3.4 min on 4 vCPUs (Intel Xeon).", "Together these used 32 vCPU-minutes."]}}